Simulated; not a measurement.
{"formula": "Co3B", "space_group": "Pnma", "property": "dilute substitutional solute", "of": {"solute": "Al"}, "method": {"name": "r²SCAN supercell, relaxed in a fixed cell and corrected for its strain", "program": "dft", "known_error": "In pure non-magnetic metals, plain r²SCAN missed 22 measured heats of solution by 0.13 eV on average and up to 0.5, 32 changes of volume by 0.6 Å³ and up to 3.8, with transition metals' the worst, and 18 bindings with a vacancy by 0.07 eV and up to 0.2, and all three heats at saturation were 0.3 to 0.7 eV too high; no compound was checked; no magnet was checked in this functional."}, "notes": ["One atom of Al took the place of one of Co or B in a ferromagnetic supercell of 96 atoms that repeats every 9.4 Å, and the atoms were relaxed in the fixed cell. Each of three unlike sites was calculated.", "An element's sites are numbered in the order in which the structure lists them.", "The remaining notes are on the crystal's structure and ground state.", "r²SCAN puts the magnetic metals Cr, Fe and Co too low in energy beside many of their compounds, so one that has been made can seem unstable, most of all where that element is among its competing phases.", "r²SCAN can give a metal moments that are too large, or that the real one lacks, and can choose the wrong order."], "structure": {"cell": {"a": 5.11, "b": 6.571, "c": 4.403}, "sites": [["Co", "4c", 0.0229, 0.25, 0.1345], ["Co", "8d", 0.1837, 0.0594, 0.6507], ["B", "4c", 0.3801, 0.25, 0.9392]], "relaxed_in": "r²SCAN", "starting_structure": "a measured one from the Crystallography Open Database"}, "values": {"replaces": "Co", "site": ["Co", "4c", 0.0229, 0.25, 0.1345], "heat_of_solution_from_its_element_eV": -0.64, "chemical_potential_of_the_replaced_atom_for_that_heat_from_its_element_eV": 0.0, "heat_of_solution_at_saturation_eV": 0.43, "change_of_volume_Å3_per_solute_atom": 1.8}, "ground_state": {"method": "r²SCAN", "program": "dft", "energy_above_hull_meV_per_atom": 36, "magnetic_order": "ferromagnetic"}, "notes_on_the_results": {"notes": ["Its heat of solution on Co1 is −0.64 eV, counted from fcc Al (space group Fm-3m), so dissolving it gives off heat. By these energies the host lies above a mixture of other phases, and so can't grow in equilibrium. The conditions that those would set stand in for its growth, with a chemical potential, counted from the element at 0 K, of 0.00 eV for Co. The heat would be −0.43 eV on Co2 and 1.39 eV on B. At saturation the heat on Co1 is 0.43 eV, with chemical potentials, counted from the elements at 0 K, of −1.07 eV for Al and 0.00 eV for Co, in equilibrium with elemental Co and solid CoAl from the Materials Project. The higher the heat at saturation, the less dissolves. The host lies 36 meV per atom above its competing phases of other formulas, and is taken as level with them for the chemical potentials, which is a convention: setting them by the host and some of those phases could move a heat by many times that much.", "With the Al on Co1, relaxing moves the nearest atoms: 2 B by 0.14 Å outwards. The Al ends 0.05 Å off the site, and as nearest neighbours has 3 B at 2.17 to 2.59 Å and 8 Co at 2.48 to 2.60 Å. By the cell's stress and the host's bulk modulus, each atom of Al would swell the crystal by 1.8 Å³, or 19% of a mean atom's volume. The solute is set against the supercell relaxed without it, which lies 0.04 eV under the undistorted crystal. The Al has next to no moment. It changes the crystal's net moment by −2.45 μB.", "On Co2 the Al would change the volume by +2.1 Å³, and has 3 B at 2.18 to 2.30 Å and 7 Co at 2.43 to 2.54 Å. On B it would change the volume by +10.6 Å³, and has 9 Co at 2.21 to 2.52 Å.", "No site between the atoms was calculated. Each cell was relaxed again after the Al had been pushed 0.3 Å off its place, so that no symmetry could hold it. That gained no more than 0.02 eV. A lower form may still have been missed. Zero-point motion and the entropy of vibrations are left out."]}, "run_times": {"this_property": ["Choice of a supercell: 1 s on 16 vCPUs (AMD EPYC).", "r²SCAN single point (16 atoms, 1,080 k-points, spin-polarised): 63 s on 16 vCPUs (AMD EPYC).", "r²SCAN single point, 2 runs (16 atoms, 1,080 k-points, spin-polarised): 40 to 55 s each on 16 vCPUs (AMD EPYC).", "r²SCAN single point, 6 runs (96 atoms, 180 k-points, spin-polarised): 11 to 21 min each on 32 vCPUs, summing to 1.7 h.", "r²SCAN relaxation in a fixed cell, 9 runs (96 atoms, 18 k-points, spin-polarised): from 4.8 min (5 steps) to 13 min (10 steps) on 16 vCPUs (AMD EPYC), summing to 65 min.", "Together these used 73 vCPU-hours.", "Its runs, timed or not, include those on the perfect crystal, but not any shared ones behind its elements' energies and its competing phases."]}}